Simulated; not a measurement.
{"formula": "Pd7GeAs2", "space_group": "I4/mmm", "property": "electric field gradients and quadrupole couplings", "method": {"name": "r²SCAN", "program": "dft", "known_error": "In our tests on 74 crystals, 83 quadrupole couplings of various elements lay typically 10% from the measured ones, and within 25% four times in five, though small ones can be far off."}, "notes": ["The gradients are for atoms at rest. Vzz is the tensor's principal value of largest size. A coupling is the size of eQVzz/h, for the isotope's tabulated quadrupole moment Q (Stone, IAEA, INDC(NDS)-0833, 2021). A site's number counts its element's sites in the structure's order."], "caution": "Some of these results are doubtful; see the notes after them.", "structure": {"cell": {"a": 3.949, "c": 20.459}, "sites": [["Pd", "2a", 0, 0, 0], ["Pd", "4d", 0, 0.5, 0.25], ["Pd", "8g", 0, 0.5, 0.0954], ["Ge", "2b", 0, 0, 0.5], ["As", "4e", 0, 0, 0.1704]], "relaxed_in": "r²SCAN", "starting_structure": "a calculated one from the Alexandria database"}, "values": {"sites": {"Pd1": {"Vzz_1e21_V_per_m2": null}, "Pd2": {"Vzz_1e21_V_per_m2": null}, "Pd3": {"Vzz_1e21_V_per_m2": null}, "Ge": {"Vzz_1e21_V_per_m2": -1.09, "asymmetry": 0.0, "isotope": "73Ge", "quadrupole_coupling_size_MHz": 5.17, "highest_NQR_line_MHz": 0.861}, "As": {"Vzz_1e21_V_per_m2": -3.39, "asymmetry": 0.0, "Vzz_axis": "along c", "isotope": "75As", "quadrupole_coupling_size_MHz": 25.5, "highest_NQR_line_MHz": 12.7}}}, "ground_state": {"method": "r²SCAN", "program": "dft", "energy_above_hull_meV_per_atom": 63, "magnetic_order": "none"}, "notes_on_the_results": {"notes": ["In 10²¹ V/m², Vzz comes out as −6.29 (asymmetry 0.00) at Pd1, +2.19 (asymmetry 0.00) at Pd2 and +3.04 (asymmetry 0.99) at Pd3. That isn't given as a value, since it's what is left of large parts that cancel, on which our codes have disagreed.", "By Löwdin's projections, As's p orbital along the axis of Vzz holds 1.23 electrons, and the two across it 1.17 each on average. These counts move charge from anions to cations, so they compare only between sites with like neighbours, and to about 0.03 electron. In our tests an imbalance of under 0.2 electron followed the gradient poorly.", "At Ge, a coarser mesh of k-points may change the gradient by up to a quarter, or by 0.04 × 10²¹ V/m² where it is small.", "Where the asymmetry is near 1, Vzz's sign and axis say little."]}, "run_times": {"this_property": ["r²SCAN single point with electric field gradients (10 atoms, 2,700 k-points): 18 s on 16 vCPUs (AMD EPYC).", "r²SCAN single point with electric field gradients (10 atoms, 1,152 k-points): 52 s on 4 vCPUs (Intel Xeon).", "r²SCAN single point (10 atoms, 675 k-points): 51 s on 4 vCPUs (Intel Xeon).", "Together these used 12 vCPU-minutes."]}}